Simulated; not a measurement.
{"material": "amorphous Al₅₄Hf₃₆La₁₀ oxide", "family": "amorphous high-κ oxides", "design": {"base": "Al", "second": "La", "second_percent": 10, "third": "Hf", "third_percent": 36, "fourth": null, "fourth_percent": 0, "nitrogen": 0}, "nominal_atomic_percent": {"Al": 20.15, "Hf": 13.43, "La": 3.73, "O": 62.69}, "method": "One cell of this glass, which learned potentials quenched from the melt and DFT then relaxed. One cell's values scatter about the glass's. Springs kept the hot anions from pairing. So fast a quench leaves more disorder than a real glass has, and the composition may really crystallise or unmix. VASP then calculated the cells in r²SCAN+rVV10 at one k-point, without spin. A cell counts as relaxed if no force is over 0.15 eV/Å. A learned potential proposes how the ions follow a strain or a field, and directions in which it slides are pinned. That can leave one cell's modulus a fifth too high. The moduli are Voigt's averages, an upper bound. Neighbours are counted within 1.32 times the cation's usual distance to its three nearest anions, and their means are over the cations. The mean bond length averages each kind of bond's median. The formation energy is from the elements' crystals and molecules, whose runs had their own cutoff and k-meshes, with no correction. The electrons' responses are plain r²SCAN's. The spectrum is of independent electrons on a finer mesh, with the empty bands raised by HSE06's shift. Tauc's line is fitted where α is 30,000 to 200,000 per cm, and no gap is given where it ends well below the cells' lowest transitions. The index is at 633 nm, from ε∞ in a finite field, with that spectrum's dispersion.", "check_against_measurements": {"summary": "Against measurements on dense films and bulk glasses of oxides and oxynitrides, this method's mean error, and its root-mean-square error in a change, were: density 1% low and 5% (45 cases); Young's modulus 18% low and 21% (29 cases); index 1% high and 3% (34 cases); dielectric constant κ 3% low and 37% (76 cases); Tauc gap 13% low and 23% (31 cases, and 1 with no value). Over amorphous materials of all sorts, they were 1% high and 2% for 50 bond lengths, and 1% high and 13% for 53 coordination numbers. No formation energy or thermal conductivity was compared.", "properties": {"density": {"bar": "met", "least_change_taken_as_resolved": "12%"}, "Young's modulus": {"bar": "missed, with an error in a change of 21% (23% among films), against a bar of 11% and 64% for predicting no change", "least_change_taken_as_resolved": "26%"}, "refractive index": {"bar": "missed, with an error in a change of 4.1% among films, against a bar of 3.5% and 19% for predicting no change", "least_change_taken_as_resolved": "7%"}, "dielectric constant κ": {"bar": "missed, with an error in a change of 37% (45% among films), against a bar of 15% and 90% for predicting no change", "least_change_taken_as_resolved": "57%"}, "Tauc gap": {"bar": "missed, with an error in a change of 23%, against a bar of 9% and 39% for predicting no change", "least_change_taken_as_resolved": "26%"}, "mean bond length": {"bar": "missed, with an error in a change of 2.7% among films, against a bar of 2% and 22% for predicting no change", "least_change_taken_as_resolved": "4%"}, "mean coordination number": {"bar": "missed, with an error in a change of 13% (15% among films), against a bar of 10% and 69% for predicting no change", "least_change_taken_as_resolved": "17%"}}}, "atoms_in_the_cell": {"Al": 20, "Hf": 14, "La": 4, "O": 64}, "density_g_per_cm3": 6.155, "youngs_modulus_gpa": 150.837, "mean_coordination": 5.5, "mean_bond_length_angstrom": 2.039, "formation_energy_ev_per_atom": -3.496, "bulk_modulus_gpa": 117.655, "shear_modulus_gpa": 58.631, "failures": [], "structure_from_the_learned_potential": {"cubic_cell_side_angstrom": 10.766, "positions_angstrom": {"Al": [[7.866, 1.273, 6.609], [4.788, 10.24, 10.246], [7.647, 9.5, 4.776], [8.033, 6.376, 8.13], [4.556, 4.309, 8.183], [1.058, 7.727, 9.561], [3.537, 4.167, 5.254], [2.908, 8.409, 1.355], [8.073, 0.381, 9.879], [9.614, 1.182, 4.003], [9.011, 2.217, 1.071], [3.777, 7.202, 4.026], [8.307, 4.113, 5.592], [5.528, 1.457, 8.662], [5.804, 7.278, 9.369], [1.6, 4.708, 7.971], [8.823, 8.025, 10.449], [8.008, 9.937, 1.871], [8.542, 4.77, 2.587], [9.342, 7.089, 5.89]], "Hf": [[6.143, 6.232, 5.619], [0.559, 4.308, 4.727], [6.402, 2.681, 3.592], [4.699, 10.412, 3.0], [0.33, 6.053, 1.474], [6.231, 7.484, 2.011], [9.247, 3.051, 8.821], [3.296, 5.874, 10.568], [3.046, 4.24, 2.497], [9.803, 9.689, 7.551], [1.667, 1.229, 5.18], [2.115, 0.153, 8.115], [0.397, 8.728, 3.703], [1.502, 2.954, 10.261]], "La": [[5.21, 9.466, 6.914], [6.679, 4.459, 0.019], [1.903, 7.498, 6.483], [1.324, 0.629, 1.717]], "O": [[10.669, 2.358, 5.066], [5.608, 1.296, 2.508], [8.794, 9.513, 9.469], [2.284, 3.061, 4.415], [4.57, 3.517, 3.768], [4.763, 4.649, 6.483], [8.339, 4.793, 8.941], [9.29, 4.441, 4.153], [4.859, 5.76, 9.143], [10.301, 7.134, 2.964], [8.254, 10.283, 6.251], [2.618, 6.484, 1.718], [0.33, 0.044, 3.999], [5.551, 6.662, 3.734], [5.174, 8.864, 9.247], [2.326, 2.665, 1.335], [5.916, 9.917, 4.605], [4.305, 4.528, 0.93], [2.96, 0.387, 3.756], [6.192, 1.061, 7.108], [3.136, 5.548, 4.186], [3.006, 9.452, 7.066], [1.007, 4.669, 2.839], [10.378, 2.515, 10.663], [6.404, 7.097, 7.564], [7.692, 3.2, 2.122], [6.303, 9.565, 1.928], [2.071, 4.619, 6.326], [8.252, 8.295, 1.304], [4.077, 0.475, 8.923], [7.959, 2.48, 10.326], [2.122, 8.041, 4.286], [0.395, 3.578, 8.455], [8.672, 10.184, 3.489], [8.493, 2.96, 6.885], [7.26, 5.778, 1.981], [8.611, 0.412, 0.816], [1.62, 6.36, 8.56], [0.794, 9.092, 8.52], [6.308, 0.428, 9.938], [1.329, 9.084, 1.875], [7.93, 1.738, 4.726], [8.166, 5.68, 6.418], [8.815, 0.96, 8.314], [2.954, 4.03, 8.935], [5.569, 3.149, 8.947], [4.37, 7.436, 5.759], [10.417, 8.593, 5.666], [9.251, 7.607, 7.657], [10.029, 1.846, 2.449], [7.527, 6.984, 9.812], [5.19, 7.05, 0.408], [9.594, 4.832, 1.215], [10.743, 5.978, 5.743], [10.46, 7.331, 10.583], [2.743, 1.529, 6.799], [1.64, 0.971, 9.914], [2.586, 7.883, 10.42], [7.778, 7.746, 5.048], [6.774, 4.361, 4.793], [0.467, 0.253, 6.853], [4.144, 8.364, 2.692], [3.766, 10.101, 0.928], [1.483, 4.955, 0.075]]}}, "structure_relaxed_by_dft": {"cubic_cell_side_angstrom": 10.76, "positions_angstrom": {"Al": [[7.863, 1.271, 6.607], [4.787, 10.222, 10.253], [7.638, 9.497, 4.766], [8.028, 6.369, 8.124], [4.549, 4.299, 8.175], [1.062, 7.731, 9.556], [3.54, 4.156, 5.246], [2.896, 8.399, 1.36], [8.075, 0.399, 9.877], [9.61, 1.176, 4.008], [9.012, 2.227, 1.072], [3.783, 7.194, 4.026], [8.306, 4.116, 5.587], [5.518, 1.444, 8.661], [5.805, 7.266, 9.37], [1.586, 4.714, 7.951], [8.821, 8.021, 10.449], [7.999, 9.936, 1.865], [8.527, 4.765, 2.59], [9.345, 7.087, 5.89]], "Hf": [[6.147, 6.221, 5.615], [0.563, 4.305, 4.719], [6.406, 2.666, 3.598], [4.682, 10.406, 2.996], [0.327, 6.046, 1.48], [6.228, 7.486, 2.008], [9.234, 3.05, 8.814], [3.292, 5.883, 10.552], [3.052, 4.217, 2.489], [9.798, 9.689, 7.55], [1.664, 1.226, 5.186], [2.115, 0.158, 8.109], [0.399, 8.723, 3.7], [1.504, 2.968, 10.24]], "La": [[5.218, 9.449, 6.922], [6.658, 4.455, 0.027], [1.92, 7.505, 6.48], [1.294, 0.64, 1.687]], "O": [[10.659, 2.355, 5.069], [5.606, 1.294, 2.499], [8.793, 9.513, 9.471], [2.275, 3.055, 4.41], [4.565, 3.494, 3.773], [4.773, 4.638, 6.474], [8.313, 4.785, 8.921], [9.292, 4.442, 4.147], [4.863, 5.747, 9.136], [10.289, 7.122, 2.976], [8.253, 10.276, 6.243], [2.605, 6.504, 1.706], [0.322, 0.039, 3.996], [5.562, 6.668, 3.736], [5.165, 8.848, 9.248], [2.323, 2.661, 1.323], [5.906, 9.908, 4.601], [4.302, 4.524, 0.923], [2.952, 0.382, 3.765], [6.188, 1.054, 7.105], [3.152, 5.538, 4.177], [3.008, 9.475, 7.024], [1.026, 4.674, 2.836], [10.374, 2.514, 10.654], [6.399, 7.086, 7.566], [7.681, 3.194, 2.114], [6.292, 9.565, 1.917], [2.081, 4.622, 6.314], [8.243, 8.29, 1.307], [4.071, 0.454, 8.92], [7.955, 2.459, 10.313], [2.124, 8.028, 4.278], [0.381, 3.597, 8.452], [8.658, 10.181, 3.483], [8.478, 2.961, 6.878], [7.247, 5.77, 1.974], [8.619, 0.413, 0.82], [1.627, 6.357, 8.57], [0.804, 9.098, 8.517], [6.305, 0.415, 9.932], [1.317, 9.082, 1.874], [7.929, 1.726, 4.726], [8.158, 5.681, 6.411], [8.817, 0.955, 8.301], [2.941, 4.041, 8.925], [5.543, 3.133, 8.956], [4.372, 7.423, 5.765], [10.431, 8.581, 5.67], [9.241, 7.61, 7.654], [10.02, 1.852, 2.456], [7.531, 6.979, 9.807], [5.187, 7.041, 0.404], [9.589, 4.818, 1.223], [10.736, 5.959, 5.769], [10.462, 7.335, 10.584], [2.73, 1.565, 6.817], [1.641, 0.981, 9.909], [2.591, 7.893, 10.407], [7.785, 7.748, 5.048], [6.78, 4.366, 4.77], [0.47, 0.25, 6.837], [4.143, 8.355, 2.691], [3.76, 10.095, 0.94], [1.483, 4.952, 0.093]]}}, "run_times": ["melt and quench on the learned potential PET-MAD-S 1.6 (with VASP's single points, to correct its pressure), 6 runs (99 to 102 atoms): 3,880 to 7,991 s each on 4 vCPUs (AMD EPYC, Intel Xeon).", "r²SCAN+rVV10 relaxation in VASP, 6 runs (99 to 102 atoms): 195 to 885 s each on 16 vCPUs (AMD EPYC, Intel Xeon).", "r²SCAN response to a field in VASP, 4 runs (99 to 102 atoms): 1,608 to 2,166 s each on 16 vCPUs (AMD EPYC).", "r²SCAN+rVV10 force constants in VASP, 4 runs (99 to 102 atoms): 520 to 1,776 s each on 16 vCPUs (AMD EPYC, Intel Xeon).", "r²SCAN+rVV10 elastic constants in VASP, 6 runs (99 to 102 atoms): 818 to 2,693 s each on 16 vCPUs (AMD EPYC, Intel Xeon).", "HSE06 levels in VASP, 4 runs (99 to 102 atoms): 243 to 293 s each on 16 vCPUs (AMD EPYC).", "r²SCAN optical spectrum in VASP, 4 runs (99 to 102 atoms): 643 to 795 s each on 16 vCPUs (AMD EPYC)."]}